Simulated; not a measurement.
{"formula": "Cu2ZnGeSe4", "space_group": "I-4", "property": "large polarons", "method": {"name": "r²SCAN, by Fröhlich's model and Feynman's solution of it, from the band masses, the Born charges and the vibrations at Γ", "program": "dft", "known_error": "In our tests on six simple semiconductors and halides, the electrons' coupling lay within 20% of the value that follows from measurements in five (listed by Devreese, arXiv:cond-mat/0004497) and was half of it in CuCl (whose measured phonon we took from memory), and holes, edges of d or f bands and compounds of Pb, Bi or Po weren't tested."}, "notes": ["Spin–orbit coupling is left out. Where an edge is made of the levels of Se, other than s levels, it can change that carrier's mass severalfold, and the other values change with the mass.", "Masses are in electron masses, at the polar phonons' energy from each band edge, and α is the Fröhlich coupling. The model leaves out short-range forces, which can trap a carrier whatever its α.", "The remaining notes are on the crystal's structure and ground state.", "r²SCAN puts Cu's and Ag's filled d levels too high, so such a compound's gap is typically 0.6 to 1.1 eV too narrow, and can close."], "caution": "Some of these results are doubtful; see the notes after them.", "values": {"electron_frohlich_coupling": 0.075, "electron_polaron_binding_meV": 2.1, "electron_polaron_mass_m_e": 0.067, "hole_frohlich_coupling": 0.187, "hole_polaron_binding_meV": 5.2, "hole_polaron_mass_m_e": 0.43, "mean_longitudinal_polar_phonon_meV": 28}, "structure": {"cell": {"a": 5.599, "c": 11.109}, "sites": [["Cu", "2a", 0, 0, 0], ["Cu", "2c", 0, 0.5, 0.25], ["Zn", "2b", 0, 0, 0.5], ["Ge", "2d", 0, 0.5, 0.75], ["Se", "8g", 0.2462, 0.2452, 0.1256]], "relaxed_in": "r²SCAN", "starting_structure": "a calculated one from the Open Quantum Materials Database"}, "ground_state": {"method": "r²SCAN", "program": "dft", "energy_above_hull_meV_per_atom": 3, "magnetic_order": "none"}, "notes_on_the_results": {"notes": ["ε∞ is 11.82 and ε₀ is 14.1, and 1/ε∞ − 1/ε₀, as a mean over directions, is 0.0135. The longitudinal polar modes that screen most lie between 23 and 33 meV.", "Electrons, at Γ: the conductivity mass is 0.067, and α uses ⟨√m⟩² = 0.062. Summed over the polar modes, α is 0.07, and with a mean phonon of 28 meV the length √(ħ/2mω) is 47.0 Å. The polaron is bound by 2.1 meV, and its mass is 0.067.", "Holes, at Γ: the conductivity mass is 0.41, and α uses ⟨√m⟩² = 0.39. Summed over the polar modes, α is 0.19, and with a mean phonon of 28 meV the length √(ħ/2mω) is 18.7 Å. The polaron is bound by 5.2 meV, and its mass is 0.43. With the band's anisotropy, the coupling adds to the polaron's mass, to first order, as α = 0.24 would in a round band. By direction and band, the masses run from about 0.061 to 0.71 or more, so one mass stands for them only roughly.", "Each band within 0.12 eV of an edge is calculated out to 0.4 Å⁻¹ from it, and interpolated smoothly between the calculated directions. The conductivity mass is from the carriers' mean squared speed in those bands, by Boltzmann's weights. Their kT is set to two fifths of the phonons' energy, so that a parabolic band's current would be carried at that energy.", "For the coupling and the range of masses, a band is taken as a parabola in each direction, which understates α and the polaron's mass where it flattens further out. Where it doesn't reach the phonons' energy, the parabola is fitted where it comes nearest to that, and is rough. In the coupling, a split-off band counts by its Boltzmann factor at 300 K, or is left out if it's over 0.04 eV away and flat in some direction. A polaron's mass is the conductivity mass times the factor that Feynman's whole solution gives for the ellipsoid that best fits its band.", "With so narrow a calculated gap, ε∞ and a light band's mass can be far off, and the polarons' values with them."]}, "run_times": {"this_property": ["r²SCAN DFPT Γ-point phonons, permittivity and Born charges with their ground state (8 atoms, 245 k-points, further k-points of its own for the field's response): 1.8 min on 16 vCPUs (AMD EPYC).", "r²SCAN single point with band energies, 2 runs (8 atoms, 128 k-points): 21 s (bands at 49 k-points) and 32 s (bands at 169 k-points) on 4 vCPUs.", "Together these used 32 vCPU-minutes."]}}